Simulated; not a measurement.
{"film": "amorphous In–Ga–Zn oxide (In:Ga:Zn = 5:1:6)", "defect": "one H in an oxygen vacancy", "method": "Plane-wave PAW DFT in VASP 6.6.1, with the potentials In_d, Ga_d_GW, Zn, O and H, at 450 eV, in a periodic amorphous cell of about 72 metal atoms, made self-consistent at the one k-point (¼, ¼, ¼). Each run begins with a rough one in PBEsol, which in a charged cell gives a BRMIX warning, as it starts from neutral atoms. Every run is a single point at a structure that r²SCAN relaxed in our DFT code, in a cell that a learned potential had quenched. A defect's structure is a minimum from a search about one site. It needn't be the lowest there, nor its charge the stable one. The cell has one defect for about 100 O, and a uniform background cancels any charge. Its O are matched to the perfect film's by the least movement, which also names any vacant site, and a distance from the defect is from the nearest of that site and its H. r²SCAN and LAK are meta-GGAs, and HSE06 is a screened hybrid. A shift is a core electron's binding energy, as XPS sees it, less its element's mean in the perfect cell. An initial-state shift has no hole, and is that of the depth of r²SCAN's 1s level, for the metals too. A shift with the hole comes from the cost in total energy of taking an electron from one atom's O 1s, In 3d, Ga 2p or Zn 2p shell and out of the cell, while the valence electrons relax, without spin, and the atoms and the other core electrons are held. That cost less the 1s level's depth is set against its mean over eight O, or two atoms of that metal, drawn at random from the perfect cell, and the difference is added to the initial-state shift. A defect's cell is aligned with the perfect one on the levels of the half of the atoms that lie furthest from the defect. The atoms described are any hydroxyl's O, the nearest metal to any H on metal and, where electrons are trapped, the nearby metal or pair of metals whose spheres gain most s electrons in r²SCAN. Beside an H, those must also match the metals that hold the electrons in our DFT code. If that leaves no O or no metal, the most changed one is added, which is that within 4 Å whose 1s level the defect moves most, up or down. In, Ga and Zn count as bonded to O within 2.65, 2.35 and 2.5 Å, and to H within 2.45, 2.2 and 2.25, and H to O within 1.3.", "film's_making": "The film is modelled by 7 cubic, periodic and stoichiometric cells of 162 atoms, with no surface and no hydrogen of their own. A learned potential cooled each from a melt, at 10 K/ps from 1,900 to 700 K, at no pressure. 1 more of this film's cells was dropped for beginning to crystallise. r²SCAN relaxed the cells to zero pressure, though a cube keeps a shear stress of about 1 GPa, and aged them: it put a vacancy (neutral, and +2) or a proton at each O, or a hydride beside each metal atom, relaxed, undid that and relaxed again, and kept any form that was over 0.04 eV lower with no O–O or metal–metal bond. A wider search can still find lower ones. A sputtered or ALD film isn't made so, and its structure may differ.", "known_errors": "An initial-state shift can have the wrong sign beside a defect: in our first 450 or so defects, r²SCAN's hole added 0.4 to 1.0 eV at a hydroxyl, and took 0.3 to 1.0 eV from a metal with trapped electrons, 0.2 ± 0.1 from a hydride's metal and 0.1 ± 0.2 from an O beside a vacancy. Beside a charged defect that was alone, with no free carriers, the shifts would be roughly 0.2 eV higher for each positive charge and lower for each negative one, which can be 100% of them, and that isn't added. The few drawn atoms leave the zero of the shifts with a hole unsure by about 0.04 eV, or 8% of a shift of 0.5 eV. In five defects' cells, a cutoff of 600 eV or four k-points moved r²SCAN's shifts by at most 0.01 eV, or 2% of their mean size. Between gases, such shifts were within about 5% of those of PySCF with all electrons, though each metal had only two or three gases. No larger cell was tried, and no second code has repeated a film.", "lab_check": "Against hydroxyls' measured O 1s shifts in eight crystalline hydroxides and oxyhydroxides, r²SCAN's were 14% (0.16 eV) off on average, mostly too small, which passes our bar of 25%. LAK's and HSE06's were 12% off. In amorphous InGaZnO₄, ZnGa₂O₄ and ZnAl₂O₄, seven separations of O 1s from a metal's line, less the same in that metal's own oxide, were 92% (0.23 eV) off in r²SCAN, which misses that bar, though the sources themselves scatter by 0.1 to 0.3 eV. The shifts of metal–metal bonds in GaSe and InSe had the right sign and were 33% too small, but are too few for a test. No shift at a vacancy or a hydride was checked.", "series": "XPS shifts: single H atoms in oxygen vacancies in amorphous In–Ga–Zn oxide (In:Ga:Zn = 5:1:6)", "cell": {"name": "cell 5, site 76", "atoms_with_no_defect": "In30 Ga6 Zn36 O90", "side_Å": 12.78, "film's_density_g/cm³": 6.14}, "charge": "+1", "hydrogen_is": "H on metal", "metals_about_the_vacant_site_in_the_perfect_film": "Zn4", "atoms_within_4_Å_of_the_defect_or_described_below,_by_their_numbers_in_this_cell,_xyz_in_Å": "the vacant site: 0.20 -0.31 -0.38; H 161: 0.00 0.00 0.00; Zn 65: -0.27 1.38 -1.02; Zn 54: -1.37 -0.92 0.58; Zn 51: 1.75 -0.32 0.71; Zn 37: 0.74 -1.54 -2.11; O 79: 1.90 -1.89 -0.49; O 152: -0.67 -0.44 -2.93; O 115: -0.49 -2.16 1.74; O 95: 2.21 1.65 0.63; O 74: -0.63 2.81 0.38; O 145: -2.83 0.29 0.95; O 81: -2.54 -1.54 -0.85; O 114: 1.17 1.98 -2.18; O 124: -2.11 1.72 -1.68; Zn 50: -2.04 1.96 1.53; O 94: 1.76 -0.57 2.75; O 143: 2.19 -0.66 -3.14; O 137: -0.45 -3.08 -2.27; Ga 35: -1.99 -1.75 -2.60; Zn 66: 1.42 -3.77 -0.09; Ga 30: 0.37 -1.73 3.29; O 156: -1.18 1.54 3.24; In 9: 1.24 3.39 1.32; O 98: 4.03 0.24 -0.88; In 18: -3.74 0.41 -1.12; Zn 58: 1.18 1.04 -4.00", "atoms": [{"line": "O 1s of atom 79", "is": "the most changed O within 4 Å", "neighbours_(and_how_many_O_each_metal_has)": "Zn at 1.98 Å (3 O), Zn at 1.99 Å (4 O), Zn at 2.02 Å (4 O), In at 2.30 Å (6 O)", "from_the_defect_Å": 2.33, "in_the_perfect_film": "Zn at 1.98 Å (5 O), Zn at 2.02 Å (4 O), In at 2.20 Å (6 O), In at 2.33 Å (5 O)", "moved_from_there_Å": 0.65, "initial-state_shift_in_r²SCAN_eV": 0.5, "of_which_the_change_from_the_perfect_film_eV": 0.63, "shift_with_the_hole_eV": {"r²SCAN": 0.43, "LAK": 0.46, "HSE06": 0.42}}, {"line": "Zn 2p of atom 65", "is": "the nearest metal to an H on metal", "neighbours": "O at 1.94, 1.98 and 2.03 Å; H at 1.74 Å; nearest metal Zn at 3.01 Å", "from_the_defect_Å": 1.74, "in_the_perfect_film": "O at 1.91, 1.95, 1.99 and 2.04 Å; nearest metal In at 3.04 Å", "moved_from_there_Å": 0.13, "initial-state_shift_in_r²SCAN_eV": 0.61, "of_which_the_change_from_the_perfect_film_eV": 0.78, "shift_with_the_hole_eV": {"r²SCAN": 0.26, "LAK": 0.28, "HSE06": 0.28}}], "other_atoms_within_4_Å": {"columns": "the atom (and its neighbours), its distance from the defect in Å, its initial-state shift in r²SCAN, and the change in that from the perfect film, in eV", "rows": ["Zn 54 (3 O and 1 H, was 4 O) 1.75 0.88 0.82", "Zn 51 (3 O and 1 H, was 4 O) 1.89 1.23 0.81", "Zn 37 (4 O) 2.19 0.20 0.51", "O 152 (InGaZn) 2.70 -0.26 -0.12", "O 115 (InGaZn) 2.82 0.62 0.18", "O 95 (In2Zn2) 2.83 0.42 0.15", "O 74 (In2Zn2) 2.91 0.06 -0.10", "O 145 (InZn3) 3.00 0.12 -0.10", "O 81 (InGaZn2) 3.04 0.31 -0.14", "O 114 (In2Zn2) 3.06 0.18 0.04", "O 124 (In3Zn) 3.20 -0.03 -0.18", "Zn 50 (4 O) 3.22 0.10 -0.09", "O 94 (InGaZn2) 3.32 0.97 0.08", "O 143 (InGaZn2) 3.42 -0.17 -0.03", "O 137 (InGaZn2, was InZn3) 3.43 -0.31 0.30", "Ga 35 (5 O, was 4 O) 3.44 -0.32 -0.14", "Zn 66 (4 O, was 5 O) 3.69 0.40 0.37", "Ga 30 (4 O) 3.74 0.47 0.07", "O 156 (InZn3) 3.78 0.35 -0.06", "In 9 (5 O) 3.84 0.45 0.03", "O 98 (In3Zn) 3.90 -0.37 0.01", "In 18 (6 O) 3.92 0.23 -0.21", "Zn 58 (5 O) 3.98 -0.40 -0.12"]}, "initial-state_shifts_in_r²SCAN_of_the_cell's_89_O": {"mean_change_from_the_perfect_film_of_the_14_within_4_Å_eV": 0.05, "greatest_eV": {"here": 1.01, "at_the_same_sites_in_the_perfect_film": 0.97}, "number_over_+0.8_eV": {"here": 4, "at_the_same_sites_in_the_perfect_film": 3}}, "rough_addition_to_the_shifts_beside_the_defect_if_it_were_alone,_with_no_background_or_free_carriers,_as_a_point_charge_in_the_film's_calculated_static_permittivity_eV": 0.19, "mean_seconds_for_one_hole_on_16_vCPUs,_with_the_last_two_starting_from_r²SCAN's_orbitals": {"the start in PBEsol": 186, "r²SCAN": 330, "LAK": 379, "HSE06": 1956}, "run_times": ["r²SCAN ground state, with core levels and field gradients, in VASP, 2 runs (162 atoms): 504 to 658 s each on 16 vCPUs (AMD EPYC, Intel Xeon).", "single points with a core hole in r²SCAN, then LAK, then HSE06, in VASP, 2 runs (162 atoms): 2,594 to 3,115 s each on 16 vCPUs (Intel Xeon).", "LAK ground state, with core levels and field gradients, in VASP (162 atoms): 777 s on 16 vCPUs (AMD EPYC).", "HSE06 ground state, with core levels and field gradients, in VASP (162 atoms): 3,091 s on 16 vCPUs (AMD EPYC)."]}